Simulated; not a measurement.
{"formula": "LaPt2Ga3", "space_group": "Cmcm", "property": "plasma frequency and Fermi velocity", "method": {"name": "r²SCAN", "program": "The DFT code and BoltzTraP2 26.3.1", "known_error": "In our tests on 28 metals, its plasma frequencies missed the measured ones by 13% in the median and were mostly too high, most of all in the magnets Fe and FeSn, at 1.7 and 2.6 times the measured."}, "notes": ["BoltzTraP2 interpolated the bands from 1053 irreducible k-points. The sums over the Fermi surface are at 300 K, without spin–orbit coupling. The plasma frequency is Drude's, unscreened. All electrons are taken to have one mean free path λ, which isn't calculated. Correlations that make electrons heavier are left out."], "values": {"plasma_frequency_eV": 3.55, "rms_fermi_velocity_1e5_m_per_s": 5.13, "resistivity_times_mean_free_path_1e-16_ohm_m2": 21.6, "lowest_plasma_frequency_eV": 2.91, "highest_plasma_frequency_eV": 3.94, "resistivity_times_mean_free_path_along_best_axis_1e-16_ohm_m2": 18.0, "resistivity_times_mean_free_path_along_worst_axis_1e-16_ohm_m2": 30.3}, "structure": {"cell": {"a": 9.968, "b": 8.18, "c": 5.523}, "sites": [["La", "4c", 0, 0.1642, 0.25], ["Pt", "8e", 0.2845, 0, 0], ["Ga", "4c", 0, 0.5569, 0.25], ["Ga", "8g", 0.1726, 0.7826, 0.25]], "relaxed_in": "r²SCAN", "starting_structure": "a guess, made by putting other elements into a known structure and scaling its cell"}, "ground_state": {"method": "r²SCAN", "program": "dft", "energy_above_hull_meV_per_atom": 115, "magnetic_order": "none"}, "notes_on_the_results": {"notes": ["The plasma frequency is 3.94 eV along b, 3.69 along a and 2.91 along c, with a root mean square of 3.55. On their own k-mesh, these sums have 0.34 states per eV and atom at the Fermi level.", "The resistivity times λ is 18.0 × 10⁻¹⁶ Ω m² along b, 19.8 along a and 30.3 along c, with a harmonic mean of 21.6.", "The remaining notes are on the crystal's structure and ground state.", "Another structure of this formula, one from Alexandria in space group C2/m, lies 77 meV per atom below the crystal."]}, "run_times": {"this_property": ["r²SCAN single point with band energies, 7 runs (12 atoms, 192 k-points): from 7 s (bands at 64 k-points) to 76 s (bands at 1,053 k-points) on 16 vCPUs, summing to 3.5 min.", "BoltzTraP2, band interpolation and Boltzmann transport, 4 runs (12 atoms, 6 bands): from 3 s (399 irreducible k-points) to 6 s (1,053 irreducible k-points) on 4 vCPUs (AMD EPYC), summing to 17 s.", "Together these used 58 vCPU-minutes."]}}